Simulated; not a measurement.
{"fragment": "CO", "formula": "CO", "face": "Al₃Ti(110)", "about": "Part of a network of reactions for the thermal atomic layer deposition of Al3Ti on itself. The slab was cut from the crystal at rev-vdW-DF2's lattice (a = 3.833, c = 8.610 Å), and is 8.1 Å thick, with its lowest 57% of atoms held and Al outermost. In rev-vdW-DF2 it had the lowest surface energy of 23 endings of 9 low-index faces that aren't polar, each in its smallest cell, at chemical potentials midway between those of the film's equilibria with its two neighbouring solids. In rev-vdW-DF2's tests of this slab with Cl, CO and an adatom, a finer k-mesh than the energies' moved an energy of adsorption by up to 0.03 eV (1.9%), a wider cell (where the site was the same) by 0.007 eV (0.5%), and more held layers by 0.07 eV (4.5%), where the percentages are of those energies' mean size.", "method": "Plane-wave PAW DFT. rev-vdW-DF2 made the structures and vibrations, from starts that learned potentials proposed, and r²SCAN+rVV10, optB88-vdW and RPBE are single points on those structures. optB88-vdW is close kin to rev-vdW-DF2, so their agreement shows little, and RPBE has no dispersion, so it binds large fragments too weakly. A star marks what is adsorbed. Each fragment is alone in its cell on a clean face, where a film that grows is crowded and rough. Energies are electronic, with no zero-point energy unless they say so. The slab is Al66Ti18, with its lowest 48 atoms held, in a cell of 1.40 nm² by 22.5 Å, with a dipole correction. Its k-mesh is 2×2 shifted for structures and 3×3 shifted for energies, which are extrapolated from a Gaussian smearing of 0.2 eV. Each energy had a search for lower electronic states. rev-vdW-DF2's also tested for a magnet, and the other methods have spin only where it found one. Free molecules and solids were relaxed in rev-vdW-DF2 too, in cells and meshes of their own, and each method has one cutoff for them and the slab. Atoms count as bonded within 1.22 times the sum of their covalent radii plus 0.1 Å, and hollows of different stacking aren't told apart. Wavenumbers are with the slab held still, so by the reduced mass the stretch of a bond to one of its atoms is too low, by up to about half where that atom is much the lighter.", "search": "The learned potential PET-MAD relaxed 40 starts, which were made by docking it at random sites. It then tried 16 changes to the lowest. Another learned potential relaxed 48 more starts. DFT relaxed 4 of the proposed structures.", "known_errors": ["Against 9 binding energies of H, O and small molecules on Ru, Rh and Ir, derived from measurements, the mean absolute error was 0.33 eV (29% of the mean size) in rev-vdW-DF2, 0.49 (43%) in r²SCAN+rVV10, 0.33 (29%) in optB88-vdW and 0.29 (25%) in RPBE. In rev-vdW-DF2, all of them were too strong. RPBE's error is mostly that of NH₃ and two alkanes, which it binds too weakly or not at all. In rev-vdW-DF2, 7 differences between them of over 0.2 eV (0.61 on average) were 25% off, and 100% had the right sign. So rev-vdW-DF2 missed our pass mark (0.2 eV and 25%, with differences under 50% off and 85% right in sign). Trends between faces are barely tested. No measured case had a halogen, a precursor or a large ligand, or was on Mo or a compound.", "A random 75 early fragments were searched again, about three times as hard and from another seed. In rev-vdW-DF2 that found a state over 0.1 eV lower (3% of a mean formation energy) in 6 of them, by at most 0.8 eV. The larger ones among them had had about 50 to 65 starts on PET-MAD, where later ones have 112."], "adsorption_energy_eV": {"reaction": "CO(g) → CO*", "rev-vdW-DF2": -1.27, "r²SCAN+rVV10": -1.29, "optB88-vdW": -1.23, "RPBE": -0.8, "range": "0.49 eV, 43% of their mean size (0.06 eV without RPBE)", "signs": "agree"}, "formation_energy_eV": {"reaction": "CH4(g) + H2O(g) → CO* + 3 H2(g)", "rev-vdW-DF2": 1.48, "r²SCAN+rVV10": 1.78, "optB88-vdW": 1.4, "RPBE": 1.92, "range": "0.52 eV, 32% of their mean size (0.38 eV without RPBE)", "signs": "agree"}, "desorption": {"about": "Whole, by detailed balance with an ideal gas, assuming that every collision sticks with no barrier, on 15 sites a nm². It may react sooner. The adsorbate's atoms vibrate harmonically on a rigid slab, with imaginary modes and those under 50 cm⁻¹ raised to that, which understates the entropy of what is loosely bound.", "°C": [200, 300, 400], "rev-vdW-DF2_zero_point_change_on_adsorbing_eV": 0.06, "free_energy_of_adsorption_at_10_Pa_eV": {"rev-vdW-DF2": [-0.13, 0.1, 0.32], "r²SCAN+rVV10": [-0.15, 0.08, 0.31], "optB88-vdW": [-0.09, 0.14, 0.37], "RPBE": [0.34, 0.56, 0.79]}, "log10_rate_constant_per_s": {"rev-vdW-DF2": [2.8, 5.0, 6.5], "r²SCAN+rVV10": [2.6, 4.8, 6.4], "optB88-vdW": [3.2, 5.4, 6.8], "RPBE": [7.8, 9.1, 10.0], "range": [5.2, 4.3, 3.6], "range_without_RPBE": [0.6, 0.6, 0.4]}}, "in_rev-vdW-DF2": {"bonded": "C to 1 Ti", "bonds_to_the_slab_Å": {"C1–Ti(s)": [2.06]}, "own_bonds_Å": {"C1–O2": 1.18}, "bader_charge_e": -0.76, "bader_charges_e": {"C1": 0.39, "O2": -1.15}, "work_function_eV": {"clean": 4.3, "with_it": 4.47}, "d_band_centre_of_the_bonded_atoms_when_clean_eV": 1.23, "largest_move_of_a_slab_atom_Å": 0.15, "wavenumbers_cm-1": "41 84 341 404 409 1777", "poses_and_their_eV_above_it_on_the_structures_mesh": [["C to 1 Ti", 0.0], ["C to 3 Al and 1 Ti; O to 1 Al", 0.19], ["C to 2 Al and 1 Ti; O to 2 Al", 0.37]], "structure_Å": "C1 0.00 0.00 0.93; O2 0.00 0.00 2.11; Ti(s) -0.01 0.00 -1.13"}, "run_times": ["a search for a fragment's poses with the learned potential PET-MAD (86 atoms): 145 s on 16 vCPUs (AMD EPYC).", "relaxations with a learned potential, and not DFT (86 atoms): 4 s on one shared H100.", "rev-vdW-DF2 relaxation of a slab, 5 runs (84 to 86 atoms): 22 to 148 s each on 16 vCPUs (AMD EPYC, Intel Xeon).", "rev-vdW-DF2 single point on a slab, with a search for lower electronic states, 3 runs (84 to 86 atoms): 23 to 285 s each on 16 vCPUs (AMD EPYC).", "r²SCAN+rVV10 single point on a slab, with a search for lower electronic states, 2 runs (84 to 86 atoms): 79 to 110 s each on 16 vCPUs (AMD EPYC).", "optB88-vdW single point on a slab, with a search for lower electronic states, 2 runs (84 to 86 atoms): 31 to 43 s each on 16 vCPUs (AMD EPYC).", "RPBE single point on a slab, with a search for lower electronic states, 2 runs (84 to 86 atoms): 23 to 31 s each on 16 vCPUs (AMD EPYC).", "rev-vdW-DF2 force constants of an adsorbate by finite differences in the DFT code (86 atoms): 122 s on 16 vCPUs (AMD EPYC)."]}